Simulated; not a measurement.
{"formula": "Ni6SnSb", "space_group": "P4/mmm", "property": "plasma frequency and Fermi velocity", "method": {"name": "r²SCAN", "program": "The DFT code and BoltzTraP2 26.3.1", "known_error": "In our tests on 28 metals, its plasma frequencies missed the measured ones by 13% in the median and were mostly too high, most of all in the magnets Fe and FeSn, at 1.7 and 2.6 times the measured."}, "notes": ["BoltzTraP2 interpolated the bands from 195 irreducible k-points. The sums over the Fermi surface are at 300 K, without spin–orbit coupling. The plasma frequency is Drude's, unscreened. All electrons are taken to have one mean free path λ, which isn't calculated. Correlations that make electrons heavier are left out."], "structure": {"cell": {"a": 3.688, "c": 7.379}, "sites": [["Ni", "1a", 0, 0, 0], ["Ni", "1b", 0, 0, 0.5], ["Ni", "4i", 0, 0.5, 0.2517], ["Sn", "1c", 0.5, 0.5, 0], ["Sb", "1d", 0.5, 0.5, 0.5]], "relaxed_in": "r²SCAN", "starting_structure": "a calculated one from the Open Quantum Materials Database"}, "values": {"plasma_frequency_eV": 3.08, "rms_fermi_velocity_1e5_m_per_s": 3.25, "resistivity_times_mean_free_path_1e-16_ohm_m2": 17.8, "lowest_plasma_frequency_eV": 2.83, "highest_plasma_frequency_eV": 3.2, "resistivity_times_mean_free_path_along_best_axis_1e-16_ohm_m2": 16.4, "resistivity_times_mean_free_path_along_worst_axis_1e-16_ohm_m2": 21.4}, "ground_state": {"method": "r²SCAN", "program": "dft", "energy_above_hull_meV_per_atom": 13, "magnetic_order": "none"}, "notes_on_the_results": {"notes": ["The plasma frequency is 3.20 eV in the ab plane and 2.83 along c, with a root mean square of 3.08. On their own k-mesh, these sums have 0.43 states per eV and atom at the Fermi level.", "The resistivity times λ is 16.4 × 10⁻¹⁶ Ω m² in the ab plane and 21.4 along c, with a harmonic mean of 17.8."]}, "run_times": {"this_property": ["r²SCAN single point with band energies, 2 runs (8 atoms, 432 k-points): 15 s (bands at 90 k-points) and 21 s (bands at 195 k-points) on 4 vCPUs (AMD EPYC).", "r²SCAN single point with band energies (8 atoms, 432 k-points, bands at 320 k-points): 13 s on 16 vCPUs (AMD EPYC).", "BoltzTraP2, band interpolation and Boltzmann transport, 2 runs (8 atoms, 7 bands): 6 s (90 irreducible k-points) and 7 s (195 irreducible k-points) on 4 vCPUs (AMD EPYC).", "Together these used 6.7 vCPU-minutes."]}}